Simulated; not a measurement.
{"formula": "CaCrP2O7", "space_group": "P-1", "property": "refractive index and optical absorption", "method": {"name": "r²SCAN+U by independent particles, moved to HSE06's gap, without excitons, local fields, phonons or spin–orbit coupling", "program": "dft", "known_error": "We have no test on magnets, and in our tests on 54 other crystals with direct gaps over 1.2 eV, it missed the refractive index measured below the gap by 3% on average."}, "notes": ["In a magnet one shift for all transitions is crude, and those within an ion's own shell, which colour many such crystals, are missing.", "The onsets share the error of HSE06's gap. In our tests on 44 magnetic insulators of 3d metals, HSE06 missed the measured gap, mostly an edge of absorption, by 0.7 eV on average, and was usually too wide.", "The remaining notes are on the crystal's structure and ground state.", "In our tests on oxides, the gap in r²SCAN with a U missed measured ones by 0.5 eV on average, and was about as often too wide as too narrow.", "r²SCAN+U can choose the wrong magnetic order, or give one to a crystal that really has none."], "structure": {"cell": {"a": 5.913, "b": 6.526, "c": 7.538, "alpha": 81.3, "beta": 87.25, "gamma": 69.09}, "sites": [["Ca", "2i", 0.1953, 0.3244, 0.3355], ["Cr", "2i", 0.216, 0.8787, 0.8302], ["P", "2i", 0.2677, 0.7851, 0.3949], ["P", "2i", 0.3385, 0.3407, 0.8795], ["O", "2i", 0.114, 0.0084, 0.2898], ["O", "2i", 0.1228, 0.641, 0.4631], ["O", "2i", 0.1597, 0.5794, 0.8583], ["O", "2i", 0.2335, 0.1851, 0.8172], ["O", "2i", 0.4383, 0.647, 0.2475], ["O", "2i", 0.4181, 0.8176, 0.5365], ["O", "2i", 0.4424, 0.2676, 0.0703]], "relaxed_in": "r²SCAN+U (U = 1 eV on Cr)", "starting_structure": "a calculated one from the Alexandria database"}, "values": {"refractive_index_at_long_wavelengths": 1.65, "electronic_permittivity": 2.73, "refractive_index_at_589_nm": 1.67, "refractive_index_at_589_nm_by_polarisation": {"at 40° from c": 1.65, "at 50° from a": 1.67, "at 42° from b": 1.68}, "birefringence_at_long_wavelengths": 0.03, "birefringence_at_589_nm": 0.031, "abbe_number": 67, "onset_of_direct_absorption_at_1_per_μm_eV": 5.39, "onset_above_band_gap_eV": 0.72, "onset_of_direct_absorption_at_10_per_μm_eV": 6.14, "direct_absorption_at_589_nm_per_μm": 0, "efficiency_of_an_ideal_solar_cell_0.5_μm_thick_by_direct_absorption_percent": 0.0}, "ground_state": {"method": "r²SCAN+U", "program": "dft", "energy_above_hull_meV_per_atom": 15, "magnetic_order": "antiferromagnetic"}, "notes_on_the_results": {"notes": ["Every transition is moved up by 1.79 eV, which makes the least direct gap 4.68 eV, as in HSE06. That is also its band gap, to within 0.02 eV.", "The transition across r²SCAN+U's least direct gap is forbidden or nearly so: its Kane energy 2|p|²/m is under 0.01 eV. No transition at that point up to 3.0 eV higher has a mean Kane energy of 1 eV.", "Direct absorption that is under 1 per μm, but can still matter in a thick piece, begins at the least direct gap of 4.68 eV.", "Some polarisation reaches 1 per μm at 4.68 eV, and each has done so by 5.65 eV. But they don't all reach it at once until 6.55 eV.", "Up to 12 eV, the mean ε₂, smoothed by 0.1 eV, has a peak of 0.71 at 6.2 eV."]}, "run_times": {"this_property": ["HSE06 single point with band energies (44 atoms, 18 k-points, bands at 7 k-points, spin-polarised): 2.2 min on 32 vCPUs (Intel Xeon).", "r²SCAN+U single point with independent-particle optics (44 atoms, 84 k-points, 313 bands, k·p interpolation between the k-points, spin-polarised): 4.3 min on 16 vCPUs (Intel Xeon).", "r²SCAN+U single point with independent-particle optics (44 atoms, 84 k-points, 1 k-point for the optics, 106 empty bands, spin-polarised): 54 s on 16 vCPUs (AMD EPYC).", "Together these used 2.6 vCPU-hours."]}}